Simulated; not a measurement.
{"formula": "YCu2InO4", "space_group": "P-3m1", "property": "infrared spectrum", "method": {"name": "r²SCAN, from the harmonic vibrations at Γ and the Born charges", "program": "dft", "known_error": "In our tests of r²SCAN on 200 measured infrared and Raman lines of 41 crystals, half of the frequencies were within 1.6% and nine in ten within 7%, soft ones worst, but no intensity was compared with a measurement."}, "notes": ["By symmetry, the optical modes are 3A1g + 3Eg, seen in Raman spectra alone; and 4A2u + 4Eu, seen in infrared spectra alone.", "Only a few kinds of bond are examined in naming a mode's motion, so it may also stretch others.", "The lines are at their harmonic, transverse frequencies. Stability away from Γ wasn't calculated. Intensities are areas, averaged over directions and for a mole of the formula as it's written. A relative one has the largest as 100, and is null where symmetry forbids the line. Brackets give the direction of the field that is absorbed. Only the main shares of the kinetic energy are given.", "The remaining notes are on the crystal's structure and ground state.", "r²SCAN binds monovalent Cu in oxides too weakly against divalent Cu and the metal, by about 0.1 eV for each Cu atom in our test against measurement. So it makes Cu₂O unstable against CuO and Cu, though the real one is stable.", "r²SCAN puts Cu's and Ag's filled d levels too high, so such a compound's gap is typically 0.8 to 1.5 eV too narrow, and can close."], "structure": {"cell": {"a": 3.428, "c": 11.42}, "sites": [["Y", "1a", 0, 0, 0], ["Cu", "2d", "1/3", "2/3", 0.2528], ["In", "1b", 0, 0, 0.5], ["O", "2d", "1/3", "2/3", 0.0942], ["O", "2d", "1/3", "2/3", 0.4124]], "relaxed_in": "r²SCAN", "starting_structure": "a calculated one from the Open Quantum Materials Database"}, "values": {"infrared_active_lines": 8, "strongest_line_cm-1": 351, "its_intensity_km_per_mol": 2469, "total_intensity_km_per_mol": 4026, "highest_polar_longitudinal_frequency_cm-1": 725, "lines": [{"frequency_cm-1": 37, "symmetry": "Eu (⊥ c)", "relative_intensity": 0, "raman_active": false, "kinetic_energy": "Y 39%, In 38%, O 23%"}, {"frequency_cm-1": 108, "symmetry": "Eg", "relative_intensity": null, "raman_active": true, "kinetic_energy": "Cu 99%", "motion": "shifts CuO₂ groups"}, {"frequency_cm-1": 128, "symmetry": "Eu (⊥ c)", "relative_intensity": 2, "raman_active": false, "kinetic_energy": "Cu 66%, Y 17%, In 16%"}, {"frequency_cm-1": 180, "symmetry": "A2u (∥ c)", "relative_intensity": 0, "raman_active": false, "kinetic_energy": "In 55%, Y 38%"}, {"frequency_cm-1": 219, "symmetry": "A1g", "relative_intensity": null, "raman_active": true, "kinetic_energy": "Cu 83%, O 17%", "motion": "shifts CuO₂ groups"}, {"frequency_cm-1": 261, "symmetry": "A2u (∥ c)", "relative_intensity": 9, "raman_active": false, "kinetic_energy": "Cu 42%, Y 35%"}, {"frequency_cm-1": 323, "symmetry": "Eu (⊥ c)", "relative_intensity": 0, "raman_active": false, "kinetic_energy": "O 77%", "motion": "turns CuO₂ groups"}, {"frequency_cm-1": 346, "symmetry": "Eg", "relative_intensity": null, "raman_active": true, "kinetic_energy": "O 99%", "motion": "turns CuO₂ groups"}, {"frequency_cm-1": 351, "symmetry": "Eu (⊥ c)", "relative_intensity": 100, "raman_active": false, "kinetic_energy": "O 82%", "motion": "bends CuO₂ groups"}, {"frequency_cm-1": 398, "symmetry": "Eg", "relative_intensity": null, "raman_active": true, "kinetic_energy": "O 99%", "motion": "bends CuO₂ groups"}, {"frequency_cm-1": 616, "symmetry": "A2u (∥ c)", "relative_intensity": 45, "raman_active": false, "kinetic_energy": "O 76%, Cu 23%", "motion": "stretches Cu–O antisymmetrically"}, {"frequency_cm-1": 666, "symmetry": "A2u (∥ c)", "relative_intensity": 6, "raman_active": false, "kinetic_energy": "O 94%", "motion": "stretches Cu–O symmetrically"}, {"frequency_cm-1": 667, "symmetry": "A1g", "relative_intensity": null, "raman_active": true, "kinetic_energy": "O 99%", "motion": "stretches Cu–O symmetrically"}, {"frequency_cm-1": 730, "symmetry": "A1g", "relative_intensity": null, "raman_active": true, "kinetic_energy": "O 84%, Cu 16%", "motion": "stretches Cu–O antisymmetrically"}]}, "ground_state": {"method": "r²SCAN", "program": "dft", "energy_above_hull_meV_per_atom": 40, "magnetic_order": "none"}, "notes_on_the_results": {"notes": ["The Born charges, as means over directions and each element's atoms, are 3.91 for Y, 0.54 for Cu, 3.32 for In and −2.07 for O. A line's dipole needn't follow from the mean Born charges, since their principal values run from 0.10 to 1.41 for Cu."]}, "run_times": {"this_property": ["r²SCAN DFPT Γ-point phonons, permittivity and Born charges with their ground state (8 atoms, 225 k-points, further k-points of its own for the field's response): 29 s on 16 vCPUs (AMD EPYC)."]}}